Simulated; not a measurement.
{"formula": "Rb2MnIr3O12", "space_group": "R-3m", "property": "magnetic ground state among collinear orders", "method": {"name": "r²SCAN", "program": "The DFT code, and the DFT code for spin–orbit coupling, in r²SCAN's locally collinear form", "known_error": "On oxides and halides that come out as metals without a U in our tests, it told rightly whether a magnet has a net moment or is an antiferromagnet in 25 of 44, and gave moments to 32 of 38 that have no magnetic order. Its competing phases and elements may have used any of our builds. Put on one zero, their energies agreed within 0.13 meV per atom in nine of ten, but about one magnetic run in fifty ended in another state."}, "notes": ["The moments are spins alone, and a site's is that within a sphere whose radius is about 0.4 of its atom's shortest bond. That holds only a third to three quarters of a 4d or 5d ion's spin.", "A label such as O1 counts that element's sites, in the structure's order.", "The values with spin–orbit coupling rest on a further run, with no atom moved and the spins started along c. All the others leave it out.", "The polarisation is averaged over about 0.1 eV.", "Moments that are too large can reverse the polarisation's sign, as they do in iron.", "In our tests r²SCAN made most magnetic metals' net moments too large, a few by over half. A weak moment can be several times too large, and even a large one may not be real.", "Without a U, r²SCAN can turn an insulating oxide or halide with moments into a metal.", "The magnetic orders were compared without spin–orbit coupling, which is strong on Ir, and can change which is lowest."], "caution": "Some of these results are doubtful; see the notes after them.", "values": {"magnetic_order": "ferrimagnetic", "kind_of_order_is_decided_in_this_method": true, "net_moment_μB_per_formula_unit": 2.52, "magnetisation_T": 0.12, "site_moments_μB": {"Mn": -2.32, "Ir": 0.6, "O1": 0.28, "O2": 0.08}, "spin_polarisation_at_fermi_level_percent": 39, "with_spin_orbit": {"sizes_of_spin_moments_μB": {"Mn": 2.34, "Ir": 0.53, "O": {"from": 0.08, "to": 0.25}}, "net_spin_moment_μB_per_formula_unit": 1.57}, "without_it_on_the_same_k_points": {"sizes_of_spin_moments_μB": {"Mn": 2.34, "Ir": 0.58, "O": {"from": 0.06, "to": 0.29}}, "net_spin_moment_μB_per_formula_unit": 2.28}, "list_of_orders": [{"order": "the ground state's order (spins opposed in all of the Ir–Mn pairs at 3.52 Å, none of the Ir–Ir pairs at 3.56 Å and none at 6.07 Å)", "energy_meV_per_magnetic_atom": -65}, {"order": "spins opposed in 2/3 of the Ir–Mn pairs at 3.52 Å, 2/3 of the Ir–Ir pairs at 3.56 Å and 2/3 at 6.07 Å", "energy_meV_per_magnetic_atom": -33}, {"order": "spins opposed in half of the Ir–Mn pairs at 3.52 Å, none of the Ir–Ir pairs at 3.56 Å and all at 6.07 Å", "energy_meV_per_magnetic_atom": -28}, {"order": "parallel spins", "energy_meV_per_magnetic_atom": 0}]}, "structure": {"cell": {"a": 7.104, "c": 17.117}, "sites": [["Rb", "6c", 0, 0, 0.37], ["Mn", "3a", 0, 0, 0], ["Ir", "9d", 0.5, 0, 0.5], ["O", "18h", 0.1246, 0.8754, 0.9386], ["O", "18h", 0.1304, 0.8696, 0.1935]], "relaxed_in": "r²SCAN", "starting_structure": "a calculated one from the Alexandria database"}, "ground_state": {"method": "r²SCAN", "program": "The DFT code, and the DFT code for spin–orbit coupling, in r²SCAN's locally collinear form", "energy_above_hull_meV_per_atom": 33}, "notes_on_the_results": {"notes": ["By their coarse meshes of k-points, the list's energies can be several meV off.", "Spins are opposed in all of the Ir–Mn pairs at 3.51 Å and in none of the Ir–Ir pairs at 3.55 Å. The pairs that O bridges at over 140° are Ir–O–Mn at 3.51 Å (140°), all opposed.", "This is the lowest state found from 18 collinear starts. The list's distances and energies, per Mn or Ir atom, are from rougher runs with fewer k-points, on the structure relaxed from parallel spins. With the two compared states relaxed and with the full k-points, this state lies 64 meV per Mn or Ir atom below parallel spins. The list leaves out further states, from −19.9 up.", "With the coupling, single spins ended up to 17° from their starting order and axis, so its changes include that.", "With spin–orbit coupling, Ir's spin density can point many ways within each atom, and r²SCAN has no unique form for that. The run with it takes the locally collinear form, which follows the spin's direction at each point. The gap and Ir's spin can depend strongly on that choice, and on the code. The projected form, which is the DFT code's default and takes only the spin along one axis, tends to give narrower gaps, and the multicollinear form wider ones. None is known to be the most accurate.", "The integral of the spin density's size, whatever its direction, is 7.40 μB per formula unit with the coupling and 7.75 without it."]}}